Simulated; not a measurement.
{"formula": "BaSr2CaPt", "space_group": "P4/mmm", "property": "Bader charges", "method": {"name": "r²SCAN, with Bader's analysis of the density", "program": "our DFT code", "known_error": "In our tests on over 100 crystals, our DFT code's and VASP's mean charges of an element differed by 0.01 e in the median, and by about 0.3 e at most, in perchlorates, where our DFT code's match a calculation with all the electrons."}, "notes": ["A Bader charge is not an oxidation state: in a salt it's usually smaller, and in an alloy it also counts how the atoms share the space.", "Our own script averages the atoms' charges, and gives any maximum of the density on a bond between two like atoms of a non-metal or metalloid to those atoms.", "Electrons between the atoms, as in an electride, count as an atom's unless the density has a maximum there.", "The values leave out spin–orbit coupling."], "caution": "The crystal's structure or ground state is in some doubt; see the notes after the results.", "values": {"mean_charges_e": {"Ba": 0.5, "Sr": 0.99, "Ca": 0.56, "Pt": -2.79}, "mean_basin_volumes_Å3": {"Ba": 50.4, "Sr": 30.4, "Ca": 36.1, "Pt": 61.0}, "electrons_outside_the_atoms_per_formula_unit": 0.26}, "structure": {"cell": {"a": 6.074, "c": 5.804}, "sites": [["Ba", "1a", 0, 0, 0], ["Sr", "2e", 0, 0.5, 0.5], ["Ca", "1c", 0.5, 0.5, 0], ["Pt", "1d", 0.5, 0.5, 0.5]], "relaxed_in": "r²SCAN", "starting_structure": "a calculated one from the Alexandria database"}, "ground_state": {"method": "r²SCAN", "program": "our DFT code", "energy_above_hull_meV_per_atom": 55, "magnetic_order": "ferromagnetic", "kind_of_order_is_decided_in_this_method": false}, "notes_on_the_results": {"notes": ["The density has maxima away from the nuclei, whose 0.26 electrons per formula unit belong to no atom.", "The basins leave out 3% of the cell, where the density is under 0.001 electrons per bohr³ or belongs to no atom.", "The remaining notes are on the crystal's structure and ground state.", "The magnetic order is undecided, since the lowest states are too close to rank with confidence. DFT often gives a metal weak moments that the real one lacks, so this one's may not be real."]}, "run_times": {"this_property": ["Our DFT code, r²SCAN single point with Bader charges, 2 runs (5 atoms, 384 k-points, spin-polarised): 52 to 85 s each on 4 vCPUs (Intel Xeon)."]}}